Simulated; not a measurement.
{"formula": "DyMoO4F", "space_group": "P2_1/c", "property": "Bader charges", "method": {"name": "r²SCAN, with Bader's analysis of the density", "program": "our DFT code", "known_error": "In our tests on ten compounds of lanthanides with 4f in the core, our DFT code's charge on the lanthanide was 0.03 to 0.08 e higher than VASP's, and no other element's differed by more."}, "notes": ["Sites are numbered by element in the order of the structure's list, and are given only where an element's atoms differ by 0.05 e or more.", "A Bader charge is not an oxidation state: in a salt it's usually smaller, and in an alloy it also counts how the atoms share the space.", "Our own script averages the atoms' charges, and gives any maximum of the density on a bond between two like atoms of a non-metal or metalloid to those atoms.", "The remaining notes are on the crystal's structure and ground state.", "Dy is calculated as trivalent, with its 4f electrons held in the core, so their moment and levels are left out. Its PAW file is pslibrary's, regenerated with an added f projector that was set by agreement with VASP.", "The gap in r²SCAN is usually too narrow, but the 4f levels that are left out, above all Pr's and Tb's, can really lie inside a wide gap, and make the real one narrower still."], "values": {"mean_charges_e": {"Dy": 2.33, "Mo": 2.77, "O": -1.08, "F": -0.8}, "charges_of_unlike_sites_e": {"O1": -1.15, "O2": -0.97, "O3": -1.03, "O4": -1.14}, "mean_basin_volumes_Å3": {"Dy": 12.8, "Mo": 10.2, "O": 15.0, "F": 13.9}}, "structure": {"cell": {"a": 5.197, "b": 12.27, "c": 6.642, "beta": 113.11}, "sites": [["Dy", "4e", 0.1386, 0.0513, 0.3003], ["Mo", "4e", 0.4221, 0.1434, 0.8707], ["O", "4e", 0.1922, 0.0655, 0.9618], ["O", "4e", 0.2627, 0.6535, 0.4064], ["O", "4e", 0.308, 0.2234, 0.2939], ["O", "4e", 0.4959, 0.0692, 0.6638], ["F", "4e", 0.0443, 0.5986, 0.9622]], "relaxed_in": "r²SCAN", "starting_structure": "a calculated one from the Materials Project"}, "ground_state": {"method": "r²SCAN", "program": "our DFT code", "energy_above_hull_meV_per_atom": 0, "magnetic_order_without_4f_moments": "none"}, "run_times": {"this_property": ["Our DFT code, r²SCAN single point with Bader charges (28 atoms, 96 k-points): 20 s on 16 vCPUs (AMD EPYC)."]}}